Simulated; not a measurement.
{"property": "XPS core-level shifts at a defect", "host": "wurtzite GaN", "formula": "GaN", "space_group": "P6_3mc", "defect": "Be on a site of Ga next to an interstitial H", "symbol": "Be_Ga–H_i(0)", "charge": 0, "series": ["Core-level shifts of Be in wurtzite GaN", "Core-level shifts of the host's atoms around a guest on a site of Ga next to an interstitial H in wurtzite GaN"], "method": "Every value is calculated by DFT, and not measured, in the plane-wave PAW program VASP 6.6.1. The cell has 156 sites, on a lattice from r²SCAN in our DFT code, with one mean-value k-point, a cutoff of 410 eV, a finer grid for the density than usual and the PAW files Be_GW, Ga_d_GW, H and N. The start is the lowest state of this charge in an earlier search of many sites, shapes and spins, in r²SCAN and HSE06. Its relaxation is in the meta-GGA r²SCAN, as a closed shell. That state's bonds, charges and core levels are used to choose at most three atoms, within 5.5 Å of the defect. On that structure, r²SCAN, the screened hybrid HSE06 and the GGA PBEsol give each one's binding energy as the difference of two total energies (ΔSCF), without and with a whole core hole. Its electron leaves the cell, the valence electrons relax, and the atoms and the other core electrons are held. The hole has no spin, and there is no spin–orbit coupling. Such an energy holds a constant of the PAW file, so only its shift is given, from a reference in the same supercell. Our own code aligns each cell with the perfect one by its far atoms' core levels, and takes out the potential of a charged defect's images, as Kumagai and Oba's point charges (Phys. Rev. B 89, 195205) in the crystal's calculated static permittivity. Bader charges are from critic2, with the smooth valence density summed in the whole density's basins, so they can differ from all-electron ones. The warm-ups start from neutral atoms' density, which in a charged cell draws a harmless warning from VASP's mixer (BRMIX).", "definitions": "A positive shift is to a higher binding energy. It's that between two peaks of one sample, with one Fermi level, in the limit of few defects. A defect that moves the Fermi level also moves all the peaks together, which isn't counted. A charged defect's own potential is counted, with no screening by free carriers or by a nearby defect of the other sign. The initial-state part is from the Kohn–Sham core level in the ground state, and the screening part is the rest, which is negative where the electrons screen the hole better than at the reference. The final state is the one that an SCF with a closed shell reached, and there are no satellites, widths or intensities. Few atoms lie beside a dilute defect, so a shift doesn't show that its peak could be seen. A small v is a vacancy.", "lab_check": "This method missed its lab check, whose mark was a mean miss of 25%. On 36 shifts of a host's atom with one or two known bonds changed, r²SCAN's mean miss was 0.63 eV, or 56% of the measured shifts' mean size (59% in HSE06 and 52% in PBEsol). Of the 34 that were measured at 0.3 eV or more, it gave 33 the right sign and 1 almost no shift, but it gave the smaller shift of Si–H in silicon the wrong sign. All are lines of O, C, Si, Ge or As, so no metal's line was checked, and none was measured at a lone defect in a bulk crystal. They are of the same bond at a surface, at an interface or in a film, where its strain, screening and charge differ. Our shift was too large in 13 of the 14 where our defect was charged (mostly O–H), and too small in 15 of the 22 where it was neutral. On 6 shifts between two forms of a guest, mostly in heavily doped or implanted samples, r²SCAN's mean miss was 2.55 eV (89%), with every sign right. Most of that miss is from two shifts in SiO₂ between forms of opposite charge, which it made about 2.5 times too large.", "known_error": "In our tests in r²SCAN, a cell about twice as large moved 35 shifts at 16 charged defects by a mean 0.02 eV (1.5% of their mean size) and at most 0.08, and 12 shifts at 6 neutral ones by a mean 0.04 eV (6%) and at most 0.15, at a deep defect in silicon. A cutoff of 600 eV with harder PAW files for the light elements moved 20 shifts by a mean 0.01 eV (0.7%). Like atoms' core levels in the perfect cells differ by up to 0.04 eV, and mostly by under 0.01, so a shift of under 0.1 eV means little. Searching 61 defects again, with three times the random moves, found a lower state at 7 of their 183 stable charges (4%).", "notes": ["H has no core level.", "For Be 1s, r²SCAN's initial-state shifts are rough, and so are its screening parts. The whole shifts aren't affected."], "lines": [{"line": "Be 1s", "atom": "Be2", "which": "the defect's own Be", "neighbours_in_r²SCAN": "3 N at 1.70 Å", "Bader_charge_in_r²SCAN_e": 1.69, "against": "the line of Be_Ga(-1) in the same crystal", "shift_eV": {"r²SCAN": 0.78, "HSE06": 0.81, "PBEsol": 0.76}, "agreement_between_methods": "The three methods agree on the sign. They span 0.05 eV, or 6% of their mean size.", "alignment_and_images_included_in_r²SCAN_eV": 0.34, "reference_sites_in_r²SCAN": [{"neighbours": "4 N at 1.82 to 1.83 Å", "Bader_charge_e": 1.71}]}, {"line": "N 1s", "atom": "N3", "which": "an N that is bonded to H, and is on or near a site of its own, 1.0 Å from the nearest part of the defect", "neighbours_in_r²SCAN": "1 H at 1.01 Å and 3 Ga at 1.94 Å", "Bader_charge_in_r²SCAN_e": -1.47, "against": "the line of N in the perfect crystal", "shift_eV": {"r²SCAN": 0.82, "HSE06": 0.79, "PBEsol": 0.69}, "agreement_between_methods": "The three methods agree on the sign. They span 0.13 eV, or 17% of their mean size.", "parts_in_r²SCAN_eV": {"initial_state": 0.37, "screening": 0.45}, "alignment_and_images_included_in_r²SCAN_eV": -0.05, "reference_sites_in_r²SCAN": [{"neighbours": "4 Ga at 1.95 Å", "Bader_charge_e": -1.61}]}, {"line": "N 1s", "atom": "N4", "which": "of the N at and around the defect, the one with the largest negative initial-state shift, which is on or near a site of its own, 1.7 Å from the nearest part of the defect", "neighbours_in_r²SCAN": "1 Be at 1.70 Å and 3 Ga at 1.95 to 1.97 Å", "Bader_charge_in_r²SCAN_e": -1.79, "against": "the line of N in the perfect crystal", "shift_eV": {"r²SCAN": -0.2, "HSE06": -0.19, "PBEsol": -0.19}, "agreement_between_methods": "The three methods agree on the sign. They span 0.01 eV, or 5% of their mean size.", "parts_in_r²SCAN_eV": {"initial_state": -0.28, "screening": 0.08}, "alignment_and_images_included_in_r²SCAN_eV": -0.05, "reference_sites_in_r²SCAN": [{"neighbours": "4 Ga at 1.95 Å", "Bader_charge_e": -1.61}]}], "structure_in_r²SCAN": {"shape": "One H lies between the sites, with 1 N at 1.01 Å. One Be lies 0.64 Å from a 4-fold site of Ga, with 3 N at 1.70 Å and 1 H at 1.81 Å. Those two atoms are 1.81 Å apart.", "largest_force_eV_per_Å": 0.03, "triplet_above_the_closed_shell_at_this_structure_and_k_point_eV": 3.16, "nearest_and_most_shifted_atoms": {"columns": "atom, x, y and z (Å from the defect's middle), Bader charge (e), and initial-state shift (eV; Be 1s, Ga 2p and N 1s) from its own site in the perfect crystal, or for one of the defect's own atoms from its reference", "rows": ["H1 0.001 0.007 0.907 +0.33 –", "Be2 -0.001 -0.006 -0.907 +1.69 +0.58", "N3 0.000 -0.002 1.921 -1.47 +0.37", "N4 -1.474 -0.856 -0.925 -1.79 -0.28", "N5 1.474 -0.856 -0.923 -1.79 -0.27", "N6 0.000 1.697 -0.923 -1.79 -0.27", "Ga7 -0.001 1.885 2.386 +1.62 +0.07", "Ga8 1.635 -0.945 2.384 +1.62 +0.07", "Ga9 -1.635 -0.946 2.383 +1.62 +0.07", "N10 -0.001 -0.004 -3.516 -1.64 -0.04", "Ga11 1.600 -0.928 -2.882 +1.60 +0.01", "Ga12 -0.003 1.845 -2.882 +1.60 +0.01", "Ga13 -1.603 -0.929 -2.884 +1.60 +0.01", "Ga14 -1.556 -2.701 -0.284 +1.61 -0.02", "Ga15 1.556 -2.700 -0.280 +1.61 -0.02", "Ga16 -3.112 -0.005 -0.283 +1.61 -0.02", "N17 -3.180 1.832 -0.911 -1.61 -0.06"]}, "references": {"Be_Ga(-1)": "One Be lies on a 4-fold site of Ga, with 4 N at 1.82 to 1.83 Å."}, "primitive_cell_Å": ["3.1839 0.0000 0.0000", "-1.5920 2.7574 0.0000", "0.0000 0.0000 5.1846"], "supercell_matrix": [[3, -1, 1], [-2, -3, 2], [1, -2, -2]], "nearest_image_Å": 12.6}, "run_times": ["r²SCAN relaxation in VASP, with core levels and a triplet's single point, 2 runs (156 to 157 atoms): 892 to 1,068 s each on 16 vCPUs (AMD EPYC).", "r²SCAN relaxation of the perfect cell in VASP, with core levels (156 atoms): 701 s on 16 vCPUs (AMD EPYC).", "r²SCAN single point in VASP, and its Bader charges in critic2, 3 runs (156 to 157 atoms): 556 to 627 s each on 16 vCPUs (AMD EPYC, Intel Xeon).", "r²SCAN single points without a core hole and with each, in VASP, from a semilocal warm-up, 3 runs (156 to 157 atoms): 855 to 1,215 s each on 16 vCPUs (AMD EPYC, Intel Xeon).", "HSE06 single point without a core hole, in VASP, from a semilocal warm-up, 3 runs (156 to 157 atoms): 2,185 to 3,015 s each on 16 vCPUs (AMD EPYC, Intel Xeon).", "HSE06 single point with a core hole, in VASP, from a semilocal warm-up, 5 runs (156 to 157 atoms): 1,786 to 4,526 s each on 16 vCPUs (AMD EPYC, Intel Xeon).", "PBEsol single points without a core hole and with each, in VASP, from a semilocal warm-up, 3 runs (156 to 157 atoms): 486 to 853 s each on 16 vCPUs (AMD EPYC).", "PBEsol single point without a core hole, in VASP, from a semilocal warm-up (156 atoms): 181 s on 16 vCPUs (Intel Xeon)."]}